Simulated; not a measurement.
{"formula": "Sr3BiN", "space_group": "Pm-3m", "property": "point defect", "of": {"defect": "La on Sr's site"}, "method": {"name": "r²SCAN+rVV10 supercell at one k-point, searched from several starting structures in PBEsol, corrected for its size, and set against HSE06's band edges", "program": "VASP 6.6.1, with our DFT code for the band edges and the permittivity, and pydefect 0.10.1 for the correction", "known_error": "Twenty donors' levels were 0.15 eV from measured ones on average, but the seven deeper than 0.1 eV were 0.4 off and the worst 1.4; formation energies were 0.5 eV off for Schottky and Frenkel pairs, nearly all in halides, and a like calculation of neutral oxygen vacancies was 0.8 eV off."}, "notes": ["Charges from +1 to −1 were calculated, in a supercell of 50 atoms whose images lie 11.6 Å apart. There, at one mean-value k-point, away from Γ, VASP relaxed nine defect structures with PBEsol, and then, with r²SCAN+rVV10, the best at each charge that the defect held. A relaxation stops, often at its first step in the second functional, once it is predicted to gain under 4 meV more in the first or 8 meV in the second, and that gain is counted. One that runs out of steps may have up to 50 meV left. The size correction (after Kumagai and Oba) uses a static permittivity of 28.", "Only the nearest neighbours are listed, so longer bonds may be left out.", "The remaining notes are on the crystal's structure and ground state.", "The ground state's two gaps alone don't show whether spin–orbit coupling has inverted the bands.", "Without spin–orbit coupling, the gap in r²SCAN+rVV10 of a compound of Pb, Bi or Po can be far wider than the real one, as it is in PbTe and Bi₂Te₃.", "With spin–orbit coupling a gap in r²SCAN+rVV10 is usually too narrow, unless the bands are inverted, so it needn't be nearer the real one than the gap without."], "caution": "Some of these results are doubtful; see the notes after them.", "values": {"host_band_gap_eV": 0.92, "stable_charges": [1, 0], "transition_levels": [{"charges": "+1/0", "above_valence_band_eV": 0.92, "below_conduction_band_eV": 0.01, "kind": "shallow donor"}], "formation_energy_with_fermi_level_at_valence_band_top_eV": {"+1": -0.82, "0": 0.1}, "formation_energy_with_fermi_level_in_mid_gap_eV": -0.36, "growth_for_these_energies": {"favours_the_defect": "most", "chemical_potentials_from_elements_at_0_K_eV": {"La": -0.56, "Sr": 0.0}, "in_equilibrium_with": ["elemental Sr", "solid Sr₅Bi₃ from the Materials Project", "solid LaN from our own calculations"]}}, "structure": {"cell": {"a": 5.199}, "sites": [["Sr", "3c", 0, 0.5, 0.5], ["Bi", "1a", 0, 0, 0], ["N", "1b", 0.5, 0.5, 0.5]], "relaxed_in": "r²SCAN+rVV10", "starting_structure": "a calculated one from the Materials Project"}, "ground_state": {"method": "r²SCAN+rVV10", "program": "our DFT code", "energy_above_hull_meV_per_atom": 0, "magnetic_order": "none"}, "notes_on_the_results": {"notes": ["Aligned by the mean electrostatic potential, HSE06's valence-band top lies 0.35 eV below r²SCAN+rVV10's, and its conduction-band bottom 0.08 eV above r²SCAN+rVV10's, whose gap is 0.49 eV with the supercell's settings. These values leave out spin–orbit coupling, which narrows the ground state's gap by 0.21 eV. Unless it is said below, a deep level stays put while those edges move, so its depth changes by that edge's shift.", "The level (+1/0) is shallow: no deeper state of its electron was found by a search that began in PBEsol, and a hydrogen-like model with a calculated band mass of 0.32 free-electron masses binds it by under 0.01 eV.", "At a charge of +1, it has 2 N at 2.39 Å, where Sr had 2 N at 2.60 Å.", "Where La has a partly filled d or f shell, its levels are less sure, since r²SCAN misplaces such a shell. At a charge of −1 the extra electrons spread widely from each of the search's usual starting structures that settled in PBEsol, whose conduction band lies too low. So three distorted starting structures were relaxed again at a k-point where that band lies 0.49 eV higher. None gave a settled structure with those electrons localised in the gap. A DX centre isn't ruled out.", "N₂ is taken as no richer than at 1000 K and 1 bar, and all else is at 0 K. With the Fermi level less than 0.82 eV above the valence-band top its energy is below zero, so it would form until it had pushed the Fermi level back.", "The remaining notes are on the crystal's structure and ground state.", "Learned potentials relaxed some other structures of this formula and put them higher, and DFT didn't calculate them, so one may still be lower."]}, "run_times": {"this_property": ["Our DFT code, r²SCAN single point, 2 runs (5 atoms): 5 s (54 k-points) and 6 s (256 k-points) on 4 vCPUs (AMD EPYC).", "Our DFT code, r²SCAN single point with band energies, 3 runs (5 atoms): from 5 s (256 k-points, bands at 2 k-points) to 10 s (256 k-points, bands at 44 k-points) on 4 vCPUs (AMD EPYC), summing to 21 s.", "Our DFT code, HSE06 single point (5 atoms, 108 k-points): 14 s on 16 vCPUs (AMD EPYC).", "Our DFT code, r²SCAN DFPT Γ-point phonons, permittivity and Born charges with their ground state (5 atoms, 256 k-points, 2,048-point k-mesh for the density and further k-points of its own for the field's response): 26 s on 16 vCPUs (AMD EPYC).", "pydefect, finite-size charge corrections, 8 runs: 2 to 3 s each on 4 vCPUs (AMD EPYC), summing to 18 s.", "Its runs, timed or not, include those on the perfect crystal, and any on an element, but not those behind its hull of competing phases."]}}